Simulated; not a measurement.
{"formula": "Eu2MgH6", "space_group": "P-3m1", "property": "lattice thermal conductivity", "of": {"temperature_K": 300}, "method": {"name": "harmonic phonons by finite displacements in r²SCAN", "program": "Our DFT code for the forces and phonopy 4.13 for the interpolation, with our own scripts for the force constants and sums", "known_error": "In our tests of r²SCAN, 11 of 136 crystals with a measured structure had an imaginary mode, and in 7 crystals whose lowest mode was at 20i to 73i cm⁻¹, VASP's lay within 9 cm⁻¹ of it."}, "notes": ["The remaining notes are on the crystal's structure and ground state.", "r²SCAN can make the volume of a compound of divalent Eu 5% too small.", "r²SCAN puts europium's filled 4f states too high, so the real gap may be much wider than r²SCAN's.", "r²SCAN can choose the wrong magnetic order, or give one to a crystal that really has none."], "caution": "Some of these results are doubtful; see the notes after them.", "structure": {"cell": {"a": 5.382, "c": 4.068}, "sites": [["Eu", "2d", "1/3", "2/3", 0.2612], ["Mg", "1a", 0, 0, 0], ["H", "6i", 0.1797, 0.8203, 0.7627]], "relaxed_in": "r²SCAN", "starting_structure": "a calculated one from the Materials Project"}, "values": {"conductivity_W_per_m_K": null}, "ground_state": {"method": "r²SCAN", "program": "our DFT code", "energy_above_hull_meV_per_atom": 7, "magnetic_order": "ferromagnetic"}, "notes_on_the_results": {"notes": ["No conductivity was calculated, since the Boltzmann equation needs every phonon to be real.", "There are imaginary modes at 2 of the 6 wavevectors that were calculated. The lowest calculated mode is 329i cm⁻¹ at Γ. It has 100% of its kinetic energy on H, and moves the atoms mostly perpendicular to c. H moves furthest. So the crystal would distort at 0 K, unless zero-point motion prevents it. Heat can make such a structure stable, which harmonic phonons can't show."]}, "run_times": {"this_property": ["Our DFT code, r²SCAN single point (9 atoms, 576 k-points, spin-polarised): 18 s on 4 vCPUs (AMD EPYC).", "Our DFT code, r²SCAN single point, 42 runs (spin-polarised): from 17 s (9 atoms, 576 k-points) to 1.9 min (36 atoms, 144 k-points) on 16 vCPUs (AMD EPYC), summing to 36 min.", "Our DFT code, PBEsol+U single point, 2 runs (9 atoms, spin-polarised): 6 s (150 k-points) and 11 s (432 k-points) on 4 vCPUs (AMD EPYC).", "Our DFT code, PBEsol+U relaxation (9 atoms, 150 k-points, spin-polarised, 6 steps): 13 s on 4 vCPUs (AMD EPYC).", "Our DFT code, PBEsol+U single point with band energies, 3 runs (9 atoms, 432 k-points, spin-polarised): from 12 s (bands at 12 k-points) to 17 s (bands at 71 k-points) on 4 vCPUs (AMD EPYC), summing to 42 s.", "Our DFT code, PBEsol+U DFPT permittivity and Born charges with their ground state (9 atoms, 175 k-points, 704-point k-mesh for the density and further k-points of its own for the field's response, spin-polarised): 57 s on 16 vCPUs (AMD EPYC).", "phonopy, phonon spectrum and thermal properties from given force constants (9 atoms): 3 s on 4 vCPUs (Intel Xeon).", "phonopy, phonon density of states from given force constants (9 atoms): 2 s on 4 vCPUs (Intel Xeon).", "Together these used 10 vCPU-hours."]}}